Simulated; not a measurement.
{"formula": "Lu2Ti2O5Se2", "space_group": "I4/mmm", "property": "band gap", "method": {"name": "HSE06, without phonons or spin–orbit coupling, but for the values that name the coupling", "program": "dft", "known_error": "In our tests on 150 semiconductors to which it gave 1 to 4 eV, HSE06 missed the measured gap by 0.3 eV on average, and was up to about 1 eV too narrow in ionic ones."}, "notes": ["The change that spin–orbit coupling makes to the gap is from HSE06 made self-consistent with it.", "In our tests on 16 gaps under 4 eV, HSE06 with the coupling was 0.2 eV narrower than measured on average, and it can be 1 eV narrower in an ionic crystal.", "Coordinates of k are in the reciprocal axes of the conventional cell."], "structure": {"cell": {"a": 3.754, "c": 24.126}, "sites": [["Lu", "4e", 0, 0, 0.3443], ["Ti", "4e", 0, 0, 0.0747], ["O", "2a", 0, 0, 0], ["O", "8g", 0, 0.5, 0.0946], ["Se", "4e", 0, 0, 0.2006]], "relaxed_in": "r²SCAN", "starting_structure": "a calculated one from the Alexandria database"}, "values": {"band_gap_eV": 1.22, "gap_type": "direct", "valence_top_at": "Γ", "conduction_bottom_at": "Γ", "least_direct_gap_eV": 1.22, "band_gap_with_spin_orbit_eV": 1.02, "least_direct_gap_with_spin_orbit_eV": 1.02}, "ground_state": {"method": "r²SCAN", "program": "dft", "energy_above_hull_meV_per_atom": 15, "band_gap_eV": 0.49, "magnetic_order": "none"}, "notes_on_the_results": {"notes": ["The valence bands are as high at the zone-boundary point k = (0, 0, 1), to within 0.01 eV."]}, "run_times": {"this_property": ["HSE06 single point with band energies (11 atoms, 147 k-points, bands at 2 k-points): 27 s on 16 vCPUs (Intel Xeon).", "r²SCAN+SOC single point with band energies (11 atoms, 81 k-points, with a search for the band edges over many further k-points): 14 s on 16 vCPUs (Intel Xeon).", "HSE06+SOC single point with band energies (11 atoms, 147 k-points, bands at 2 k-points): 2.8 min on 32 vCPUs (Intel Xeon).", "Together these used 1.7 vCPU-hours."]}}